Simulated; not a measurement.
{"formula": "FrAgCl2", "space_group": "Cmcm", "property": "refractive index and optical absorption", "method": {"name": "r²SCAN+rVV10 by independent particles, moved to HSE06's gap, without excitons, local fields, phonons or spin–orbit coupling", "program": "dft", "known_error": "In our tests on 54 crystals with direct gaps over 1.2 eV, it missed the refractive index measured below the gap by 3% on average, while Abbe numbers were about a quarter too high, and absorption near the edge was often only half the measured."}, "notes": ["The onsets share the error of HSE06's gap. In our tests on 80 compounds of Cu or Ag, HSE06 missed the measured gap by 0.35 eV on average, and was usually too narrow.", "The remaining notes are on the crystal's structure and ground state.", "Nearly all the compounds of Fr from which the hull is built are copies of like elements' compounds, so a missing competing phase is likelier than usual.", "r²SCAN+rVV10 puts Cu's and Ag's filled d levels too high, so such a compound's gap is typically 1 to 2 eV too narrow, and can close."], "caution": "Some of these results are doubtful; see the notes after them.", "structure": {"cell": {"a": 4.508, "b": 19.04, "c": 5.575}, "sites": [["Fr", "4c", 0, 0.0878, 0.25], ["Ag", "4c", 0, 0.3007, 0.25], ["Cl", "4c", 0, 0.4327, 0.25], ["Cl", "4c", 0, 0.7315, 0.25]], "relaxed_in": "r²SCAN+rVV10", "starting_structure": "a guess, made by putting other elements into another crystal's structure, with its cell estimated from like compounds, by learned potentials and a fit to DFT's volumes"}, "values": {"refractive_index_at_long_wavelengths": 1.82, "electronic_permittivity": 3.31, "refractive_index_at_589_nm": 1.85, "birefringence_at_long_wavelengths": 0.01, "birefringence_at_589_nm": 0.009, "abbe_number": 35, "onset_of_direct_absorption_at_1_per_μm_eV": 4.08, "onset_above_band_gap_eV": 0.4, "onset_of_direct_absorption_at_10_per_μm_eV": 5.59, "direct_absorption_at_589_nm_per_μm": 0, "efficiency_of_an_ideal_solar_cell_0.5_μm_thick_by_direct_absorption_percent": 0.0}, "ground_state": {"method": "r²SCAN+rVV10", "program": "dft", "energy_above_hull_meV_per_atom": 0, "magnetic_order": "none"}, "notes_on_the_results": {"notes": ["Every transition is moved up by 0.94 eV, which makes the least direct gap 4.02 eV, as in HSE06. The band gap in HSE06 is 3.68 eV, and without phonons nothing is absorbed between the two.", "The transition across r²SCAN+rVV10's least direct gap, at Γ, is allowed: its Kane energy 2|p|²/m is 2.07 eV, as a mean over polarisations (3.8 along a, 2.4 along b and 0.00 along c). That is summed over the 2 transitions within about 0.03 eV of the lowest.", "Some polarisation reaches 1 per μm at 4.05 eV, and at 4.52 eV all of them do, a spread of 0.47 eV. By axis, it is first reached at 4.06 eV along a, 4.05 eV along b and 4.52 eV along c.", "Up to 11 eV, the mean ε₂, smoothed by 0.1 eV, has a peak of 4.5 at 9.1 eV.", "Spin–orbit coupling, which is left out, narrows the least direct gap by 0.06 eV, and may move the onsets by as much."]}, "run_times": {"this_property": ["HSE06 single point with band energies (8 atoms, 40 k-points, bands at 1 k-point): 10 s on 16 vCPUs (AMD EPYC).", "r²SCAN+rVV10 single point with independent-particle optics, 2 runs (8 atoms, 72 k-points): 45 s (1 k-point for the optics, 19 empty bands) and 3.7 min (43 empty bands, k·p interpolation between the k-points) on 4 vCPUs (Intel Xeon).", "Together these used 20 vCPU-minutes."]}}